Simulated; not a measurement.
{"formula": "PbTiO3", "space_group": "P4mm", "property": "a dopant's or impurity's charge states, levels and formation energy", "of": {"defect": "Pd on Pb's site"}, "series": ["Guests on Pb's site in PbTiO3 (P4mm)", "Pd on Pb's site in different crystals"], "results": {"r²SCAN": {"method": {"name": "r²SCAN supercell at one k-point, searched from several starting structures in PBEsol, corrected for its size, and set against HSE06's band edges, with the energies of the states that are stable or nearly so from a larger supercell of 115 atoms", "program": "VASP 6.6.1 for the supercells and the alignment of the band edges, and our DFT code for the host's permittivities, gap in HSE06 and competing phases, with our own scripts for the search, the relaxations and the size correction", "known_error": "As it's run here, against 33 measured levels of 4d and 5d metals on a site (21 in Si or Ge), this method was 0.18 eV off on average, or 14% of the gap (35% at worst), and mostly too high, where guessing mid-gap is 26% off. Any that it didn't find in the gap (5) count as at its edge. That passed our mark. The tests of the method as it's run here weren't blind: the calculation, and our rules for which values count, were refined after results on those cases had been seen, though nothing was fitted to them. Localised holes have come out as much as 0.8 eV too deep, which for Zn in Ga₂O₃ was 108% of the measured depth. Formation energies were checked only for 8 interstitial 3d metals in Si, and were 0.43 eV (16%) from measured ones on average, and mostly too low.", "formation_energies": "They are VASP's, all lowered by 0.07 eV, which is our DFT code's difference from it on single points at a charge of 0, each with its own elements. That is because VASP's PAW files here are lighter."}, "values": {"host_band_gap_in_HSE06_eV": 3.06, "stable_charges": [1, 0, -2], "further_charges_may_be_stable": true, "transition_levels": [{"charges": "+1/0", "rests_on": "the carrier's orbital in the distorted cell without it, which avoids self-interaction", "above_valence_band_eV": 0.36, "below_conduction_band_eV": 2.69, "kind": "hole localised at the defect"}, {"charges": "0/-2", "above_valence_band_eV": 2.25, "below_conduction_band_eV": 0.81}], "formation_energy_with_fermi_level_at_valence_band_top_eV": {"+1": 0.66, "0": 1.02, "-1": 3.31, "-2": 5.51}, "formation_energy_with_fermi_level_in_mid_gap_eV": 1.02, "growth_for_these_energies": {"favours_the_defect": "most", "chemical_potentials_from_elements_at_0_K_eV": {"Pd": 0.0, "Pb": -1.49}, "in_equilibrium_with": ["elemental Pd", "solid PbPd₆O₈ (structure by analogy)", "solid PbTi₃O₇ from the Materials Project"]}, "unpaired_electrons": {"+1": 1, "0": 0, "-2": 0}, "capture_of_a_carrier": {"charge_before": -2, "captures": "hole", "zero_phonon_line_eV": 2.2, "relaxation_energy_eV": 1.26, "mean_phonon_energy_meV": null, "huang_rhys_factor": null, "classical_barrier_to_nonradiative_capture_eV": null, "emission_peak_if_radiative_eV": 0.94, "emission_width_at_300_K_eV": null}}, "bader_charges": {"method": "Bader's partition of r²SCAN's density in our DFT code, on VASP's structures and spins, in units of e. They are usually much smaller than formal charges.", "by_the_cell's_charge": {"0": {"guest": 0.83, "atom_that_it_replaces": 1.43, "nearest_neighbours": [{"element": "O", "count": 4, "mean_charge": -1.18, "in_the_perfect_crystal": -1.27}]}, "−2": {"guest": 0.18, "atom_that_it_replaces": 1.43, "nearest_neighbours": [{"element": "O", "count": 3, "mean_charge": -1.17, "in_the_perfect_crystal": -1.21}]}}}, "second_code": {"method": "Our DFT code repeated the stable states in r²SCAN as single points on VASP's structures and spins, with its own PAW files and its own energies of the elements. It then searched each for a lower electronic state, with the spin free and the atoms held. The structures, the band edges, any change in a larger supercell and any hydrogen-like estimate are taken from the first calculation, so those aren't checked. For a localised carrier only the closed shell at its structure was repeated, since its energy is taken from that.", "levels_above_valence_band": {"(+1/0)": {"VASP_eV": 0.36, "dft_eV": 0.34, "difference_as_percent_of_the_gap": -0.6}, "(0/−2)": {"VASP_eV": 2.25, "dft_eV": 2.27, "difference_as_percent_of_the_gap": 0.8}}, "formation_energy_from_the_elements_in_mid_gap": {"VASP_eV": 2.58, "dft_eV": 2.51, "difference_as_percent": -2.9}, "search_by_charge": {"0": "It found no state more than 0.05 eV lower.", "−2": "It found no state more than 0.05 eV lower."}}}, "HSE06": {"method": {"name": "HSE06 supercell at one k-point, with the atoms relaxed from where r²SCAN left them after a search in PBEsol, and corrected for its size, with r²SCAN's changes of energy in a larger supercell of 115 atoms", "program": "Our DFT code, after the semilocal runs in VASP 6.6.1, with our own scripts for the search, the relaxations and the size correction", "known_error": "As it's run here, against 33 measured levels of 4d and 5d metals on a site (21 in Si or Ge), this method was 0.12 eV off on average, or 10% of the gap (32% at worst), and mostly too high, where guessing mid-gap is 26% off. Any that it didn't find in the gap (6) count as at its edge. That passed our mark. The tests of the method as it's run here weren't blind: the calculation, and our rules for which values count, were refined after results on those cases had been seen, though nothing was fitted to them. It usually binds a localised hole less deeply than the study in r²SCAN does."}, "values": {"stable_charges": null, "transition_levels": null}}, "DD-RSH-CAM": {"method": {"name": "DD-RSH-CAM supercell at one k-point, with the atoms relaxed from where r²SCAN left them after a search in PBEsol, and corrected for its size, with r²SCAN's changes of energy in a larger supercell of 115 atoms", "program": "Our DFT code, after the semilocal runs in VASP 6.6.1, with our own scripts for the search, the relaxations and the size correction", "known_error": "As it's run here, against 31 measured levels of 4d and 5d metals on a site (21 in Si or Ge), this method was 0.17 eV off on average, or 13% of the gap (32% at worst), and mostly too high, where guessing mid-gap is 25% off. Any that it didn't find in the gap (6) count as at its edge. That passed our mark. It gave no value for 2 more. The tests of the method as it's run here weren't blind: the calculation, and our rules for which values count, were refined after results on those cases had been seen, though nothing was fitted to them. Localised holes have come out over 1 eV too deep, which for Li in MgO is over 150% of the measured depth."}, "values": {"stable_charges": null, "transition_levels": null}}}, "agreement": "This defect has settled charges or levels only in r²SCAN, so no other functional confirms them.", "formation_energy_from_the_elements_in_mid_gap": {"about": "The guest comes from its element at 0 K, and any atom that it replaces returns to its own, so no compound limits their chemical potentials. The Fermi level is in the middle of HSE06's gap, and each method has its own lowest charge there. The elements have r²SCAN's structures and magnetic orders in each method, but for weak moments and moves worth under 0.05 eV, and any change that r²SCAN found in a larger supercell is added in each. Unless it's noted otherwise, the r²SCAN and rev-vdW-DF2 values are VASP's, shifted by our DFT code's difference from it on single points in r²SCAN. The HSE06 value comes from the same code and supercells as its levels, with no dispersion forces. The rev-vdW-DF2 value comes from single points in VASP on r²SCAN's structures and spins, at each charge within 0.5 eV of the lowest in r²SCAN. HSE06's and rev-vdW-DF2's formation energies haven't been checked against measurements.", "r²SCAN": {"program": "VASP, shifted towards our DFT code", "charge": 0, "energy_eV": 2.51}, "HSE06": {"no_value": "It isn't settled in this method."}, "rev-vdW-DF2": {"program": "VASP, shifted towards our DFT code", "charge": 0, "energy_eV": 2.57}, "agreement": {"on_the_sign": "they agree", "spread_eV": 0.06, "spread_as_percent_of_the_mean_size": 2}}, "explaining_quantities": {"about": "These are for the first supercell, and the charges that came out stable, except those whose energy is only an estimate. Each functional relaxes from the last one's structure, and stops once it's predicted to gain under 8 meV more (16 in r²SCAN, after its first step), so distances may be a few hundredths of an Å off its own minimum, or still the last one's. One k-point can split bonds that should be equal, by as much as 6% for a soft centre in a narrow gap, and so a splitting of that size doesn't show a real distortion. A guest's move off its site may be false too. Orbitals are Kohn–Sham ones at the supercell's one k-point, which misses the band edges, and count from that functional's own valence-band top with no correction for the cell's charge, so they aren't transition levels. The nearest atoms needn't all be bonded.", "host_band_edges_on_r²SCAN's_structure_with_the_mean_potentials_aligned": {"r²SCAN": {"valence_band_top_eV": 0.0, "conduction_band_bottom_eV": 2.14}, "HSE06": {"valence_band_top_eV": -0.37, "conduction_band_bottom_eV": 2.69}}, "host_static_permittivity_in_r²SCAN_principal_values": [16.8, 52.2, 52.2], "r²SCAN": {"moments_and_shares": "within VASP's atomic spheres", "nearest_atoms_of_the_replaced_atom_Å": {"O": [2.48, 2.49, 2.49, 2.49, 2.8, 2.8, 2.81, 2.81]}, "by_charge": {"+1": {"nearest_atoms_Å": {"O": [1.92, 1.92, 2.0, 2.01], "Ti": [2.95, 2.95, 2.96, 2.96]}, "guest_off_its_site_Å": 1.2, "largest_move_of_a_host_atom_Å": 0.15, "percent_of_the_trapped_carrier_on_the_guest": 66}, "0": {"nearest_atoms_Å": {"O": [2.0, 2.0, 2.0, 2.0], "Ti": [2.86, 2.86, 2.86, 2.86]}, "guest_off_its_site_Å": 1.44, "largest_move_of_a_host_atom_Å": 0.12, "the_cell's_moment_μB": 0, "highest_filled_orbital": {"eV": -0.35, "percent_on_the_guest": 41}, "lowest_empty_orbital": {"eV": 2.17, "percent_on_the_guest": 2}}, "-2": {"nearest_atoms_Å": {"O": [2.09, 2.1, 2.44, 2.8], "Ti": [2.74, 2.8, 3.16], "Pb": [2.76]}, "guest_off_its_site_Å": 1.47, "largest_move_of_a_host_atom_Å": 0.37, "the_cell's_moment_μB": 0, "highest_filled_orbital": {"eV": 0.94, "percent_on_the_guest": 61}, "lowest_empty_orbital": {"eV": 2.18, "percent_on_the_guest": 0}}}}, "HSE06": {"moments_and_shares": "Hirshfeld's and Voronoi's, in our DFT code", "nearest_atoms_of_the_replaced_atom_Å": {"O": [2.46, 2.46, 2.46, 2.46, 2.82, 2.82, 2.82, 2.82]}, "by_charge": {"0": {"is_settled": false, "nearest_atoms_Å": {"O": [1.99, 1.99, 1.99, 1.99], "Ti": [2.86, 2.86, 2.86, 2.87]}, "guest_off_its_site_Å": 1.4, "largest_move_of_a_host_atom_Å": 0.11, "the_cell's_moment_μB": 0, "highest_filled_orbital": {"eV": -0.49, "percent_on_the_guest": 18}, "lowest_empty_orbital": {"eV": 3.18, "percent_on_the_guest": 1}}, "-1": {"is_settled": false, "nearest_atoms_Å": {"O": [2.13, 2.13, 2.14, 2.14], "Ti": [2.82, 2.82, 2.83, 2.83]}, "guest_off_its_site_Å": 1.36, "largest_move_of_a_host_atom_Å": 0.21, "the_cell's_moment_μB": 1, "moment_on_the_guest_μB": 0.68, "highest_filled_orbital": {"eV": 1.0, "percent_on_the_guest": 47}, "lowest_empty_orbital": {"eV": 3.27, "percent_on_the_guest": 2}}, "-2": {"is_settled": false, "nearest_atoms_Å": {"O": [2.11, 2.12, 2.44, 2.77], "Pb": [2.71], "Ti": [2.75, 2.82, 3.16]}, "guest_off_its_site_Å": 1.5, "largest_move_of_a_host_atom_Å": 0.38, "the_cell's_moment_μB": 0, "highest_filled_orbital": {"eV": 0.98, "percent_on_the_guest": 57}, "lowest_empty_orbital": {"eV": 3.18, "percent_on_the_guest": 0}}}}, "DD-RSH-CAM": {"moments_and_shares": "Hirshfeld's and Voronoi's, in our DFT code", "nearest_atoms_of_the_replaced_atom_Å": {"O": [2.45, 2.45, 2.45, 2.45, 2.83, 2.83, 2.83, 2.83]}, "by_charge": {"0": {"is_settled": false, "nearest_atoms_Å": {"O": [1.98, 1.98, 1.98, 1.98], "Ti": [2.87, 2.87, 2.87, 2.87]}, "guest_off_its_site_Å": 1.37, "largest_move_of_a_host_atom_Å": 0.12, "the_cell's_moment_μB": 0, "highest_filled_orbital": {"eV": -0.53, "percent_on_the_guest": 8}, "lowest_empty_orbital": {"eV": 3.91, "percent_on_the_guest": 1}}, "-1": {"is_settled": false, "nearest_atoms_Å": {"O": [2.14, 2.14, 2.14, 2.14], "Ti": [2.84, 2.84, 2.85, 2.85]}, "guest_off_its_site_Å": 1.28, "largest_move_of_a_host_atom_Å": 0.21, "the_cell's_moment_μB": 1, "moment_on_the_guest_μB": 0.73, "highest_filled_orbital": {"eV": 0.53, "percent_on_the_guest": 43}, "lowest_empty_orbital": {"eV": 3.98, "percent_on_the_guest": 2}}, "-2": {"is_settled": false, "nearest_atoms_Å": {"O": [2.17, 2.19, 2.51, 2.76], "Pb": [2.73], "Ti": [2.79, 2.87, 3.18]}, "guest_off_its_site_Å": 1.42, "largest_move_of_a_host_atom_Å": 0.43, "the_cell's_moment_μB": 0, "highest_filled_orbital": {"eV": 0.95, "percent_on_the_guest": 63}, "lowest_empty_orbital": {"eV": 3.91, "percent_on_the_guest": 0}}}}}, "structure": {"host": {"relaxed_in": "r²SCAN", "relaxed_by": "our DFT code", "cell": {"a": 3.842, "c": 4.483}, "sites": [["Pb", "1a", 0, 0, 0], ["Ti", "1b", 0.5, 0.5, 0.4515], ["O", "1b", 0.5, 0.5, 0.8398], ["O", "2c", 0.5, 0, 0.3487]], "starting_structure": "a measured one from the Crystallography Open Database"}, "defect_in_r²SCAN": {"supercell_vectors_Å": [[7.685, -3.842, 4.483], [3.842, 7.685, -4.483], [-3.842, 7.685, 4.483]], "the_16_nearest_atoms_from_the_guest_by_charge_Å": {"+1": [["O", 0.0, -1.88, 0.38], ["O", 0.0, 1.88, 0.39], ["O", -1.98, 0.01, 0.33], ["O", 1.98, 0.0, 0.32], ["Ti", -2.02, -2.0, 0.79], ["Ti", 2.04, 1.99, 0.77], ["Ti", 2.04, -1.99, 0.78], ["Ti", -2.04, 2.0, 0.8], ["O", -1.98, 1.99, -1.82], ["O", -1.98, -1.99, -1.82], ["Pb", 0.02, 0.03, 3.35], ["O", 2.01, -1.98, -1.82], ["O", 2.01, 1.98, -1.82], ["O", 1.97, -1.93, 2.54], ["O", 1.98, 1.95, 2.52], ["O", -1.98, -1.95, 2.55]], "0": [["O", -2.0, 0.01, 0.15], ["O", 0.0, 2.0, 0.14], ["O", 0.01, -2.0, 0.16], ["O", 2.0, 0.0, 0.15], ["Ti", -1.98, -1.98, 0.56], ["Ti", 1.99, -1.97, 0.57], ["Ti", -1.98, 1.99, 0.57], ["Ti", 1.99, 1.99, 0.54], ["Pb", 0.02, 0.03, 3.11], ["O", -1.97, -1.99, -2.06], ["O", 2.0, -1.98, -2.07], ["O", -1.99, 2.0, -2.08], ["O", 2.0, 1.99, -2.08], ["O", -1.96, -1.94, 2.32], ["O", 1.97, 1.97, 2.3], ["O", -1.95, 1.96, 2.33]], "-2": [["O", 2.05, 0.35, -0.21], ["O", -2.05, 0.36, -0.24], ["O", -0.01, 0.47, 2.39], ["Ti", 1.82, 0.48, -2.0], ["Pb", -0.02, 2.73, 0.34], ["O", -0.01, 0.5, -2.75], ["Ti", -1.87, 0.48, -2.03], ["Ti", 1.87, 0.49, 2.5], ["Ti", -1.9, 0.51, 2.53], ["O", -2.05, -1.39, 2.17], ["O", 2.03, -1.41, 2.17], ["O", 1.88, -1.41, -2.5], ["O", -1.89, -1.43, -2.51], ["O", 1.88, 2.44, 1.99], ["O", -1.89, 2.45, 2.01], ["O", 1.86, 2.42, -2.4]]}}}, "notes": {"on all the methods": ["Charges from +2 to −2 were calculated, in a supercell of 60 atoms whose images lie 9.7 Å apart. There, at one mean-value k-point, away from Γ, VASP relaxed 65 defect structures with PBEsol, and then, with r²SCAN, the best at each charge that the defect held. A relaxation stops, often at its first step in the second functional, once it is predicted to gain under 4 meV more in the first or 8 meV in the second (16 after its first step), and that gain is counted. One that runs out of steps may have up to 50 meV left. The size correction (after Kumagai and Oba) uses a static permittivity of 17 to 52 by axis. Of the structures in PBEsol, 40 began from random distortions, at charges of +1, 0, −1 and −2, and two of these came to no usable end. Where PBEsol left other forms near the best there, the lowest few were relaxed in r²SCAN too. Last, five in PBEsol began from the best structure of a nearby charge. That stage found no clearly lower state that is counted.", "An electron that might trap itself beside it wasn't sought.", "Every value leaves out spin–orbit coupling, which in r²SCAN narrows the host's gap by 0.02 eV (1%).", "The host was relaxed with its symmetry kept. On a coarser k-mesh that both codes took, VASP's gap with the supercell's PAW files differs from our DFT code's in HSE06 by −0.065 eV (−2.1%), and in DD-RSH-CAM by −0.062 eV (−1.7%). The conduction-band bottom is set by our DFT code's gap, so depths below it from VASP's cells would change by as much against VASP's own.", "DD-RSH-CAM's share of exact exchange comes from the electronic permittivity in r²SCAN, and wasn't made self-consistent. Fitted to the screening in the random-phase approximation on r²SCAN's bands, its inverse range is 1.40 Å⁻¹.", "The search can still miss a lower structure. In 91 settled defects of a random sample, twelve further random starting structures at each charge that they held lowered the least energy at some Fermi level by over 0.1 eV in 11, in r²SCAN's first supercell. The median of those falls was 0.4 eV (17% of the gap), and the largest 1.9 eV. Counting unstable charges too, 27 of 424 states fell by over 0.1 eV. This record's values include no such further random structures.", "To scale any error here, 0.1 eV is 3.3% of this crystal's gap in HSE06. The tests and other runs of ours that the methods' notes cite mostly used earlier builds of the programs."], "on r²SCAN": ["Aligned by the mean electrostatic potential, HSE06's valence-band top lies 0.37 eV below r²SCAN's, and its conduction-band bottom 0.55 eV above r²SCAN's, whose gap is 2.14 eV with the supercell's settings. Unless it is said below, a deep level stays put while those edges move, so its depth changes by that edge's shift.", "With r²SCAN, VASP also relaxed the states that are stable or nearly so in a larger supercell, of 115 atoms whose images lie 12.2 Å apart, and corrected them likewise. That changed their energies by −0.04 eV at +1 with the hole trapped, −0.03 eV at 0, 0.00 eV at −1 and −0.04 eV at −2. The results include those changes, while the structures and the relaxation that follows a capture are the first cell's. Any other charge takes the change of the nearest one that was repeated without a trapped carrier. Counting from the valence-band top, the first cell alone gave (+1/0) at 0.35 eV; (0/−2) at 2.25 eV.", "At the level (+1/0) the hole is localised on a single Pd (one with 4 O neighbours). Its energy is taken from the orbital that it empties, in the distorted cell with that orbital filled, since r²SCAN would spread it out, and moves with the valence-band top from r²SCAN to HSE06. The level (0/−2) takes more than one electron at once, but there the charge −1 lies 0.04 eV higher, so near that a negative U isn't shown.", "At a charge of 0, it has 4 O at 2.00 Å, where Pb had 8 O at 2.48 to 2.81 Å (of which 4 O are now 3.48 to 3.50 Å away), and lies 1.4 Å off the site. At a charge of −2, it has 3 O at 2.09 to 2.44 Å, where Pb had 8 O at 2.48 to 2.81 Å (of which 5 O are now 3.29 to 4.02 Å away), and lies 1.5 Å off the site. At a charge of +1 the defect has the localised hole. 66% of its orbital is on one Pd, with 25% in all on two O nearby. The Pd's 4 bonds to O, of 2.00 Å, shorten by between 0.00 and 0.08 Å. The Pd moves 0.20 Å relative to those neighbours.", "At a charge of −2 the defect can capture a hole from the valence-band top, which frees 2.20 eV. The atoms then rearrange, by 24.8 amu^½ Å in mass-weighted distance, and give 1.26 eV to phonons, so the emission peaks at 0.94 eV. Of that relaxation, 0.28 eV is the correction for the cell's size, mostly for the ions' polarisation beyond it. The motion and its forces are only those within the cell. An atom moves by 1.5 Å or more, even to the nearest copy of the final structure. Any error in HSE06's gap passes into these energies. So this capture's relaxation probably includes a step from one well to another, which one pair of parabolas doesn't describe, and no phonon energy, Huang–Rhys factor, barrier or width is given. This capture is at the level (−1/−2), 2.20 eV above the valence-band top and 0.85 eV below the conduction-band bottom. That isn't among the levels above, since the state at a charge of −1 misses being stable by 0.04 eV where it comes nearest. In that state, with one unpaired electron and 63% of the atoms' spin on one Pd, it has 4 O at 2.13 Å, where Pb had 8 O at 2.48 to 2.81 Å (of which 4 O are now 3.47 to 3.50 Å away), and lies 1.5 Å off the site. This isn't the light of a transition within Pd's own d or f shells, which wasn't calculated. In our tests of an earlier version of this method in GaN, emission peaks were 0.15 to 0.9 eV too low, or 4 to 26% of its gap.", "Where Pd has a partly filled d or f shell, its levels are less sure, since r²SCAN misplaces such a shell.", "With the Fermi level at the valence-band top, the formation energy is 2.67 eV at a charge of +2. By these runs that charge is never stable, and in a larger cell the defect may not keep it.", "O₂ is taken as no richer than at 1000 K and 1 bar, and all else is at 0 K. With the Fermi level less than 0.30 eV below the conduction-band bottom its energy is below zero, so it would form until it had pushed the Fermi level back.", "In such a compound of Pb and Ti, HSE06's gap may be too wide as well as too narrow, and the levels' depths err with it. The edges' error also passes into the formation energies of charged states, and of those with a shallow or localised carrier.", "The chemical potentials rest on energies at 0 K in r²SCAN, by our DFT code, of the elements, the host and any competing phases, each relaxed within its symmetry and searched for lower magnetic states in small cells. Those phases were picked from lists of known and predicted crystals by earlier calculations and learned potentials' estimates, so one may have been missed. Unmeasured cells that seem to be only the host with a little of the guest weren't counted.", "The potentials depend on a compound of which our lists have no measured structure. If it isn't really so stable, the defect would usually cost less.", "Only the nearest neighbours are listed, so longer bonds may be left out."], "on HSE06": ["Our DFT code then relaxed the perfect cell and six of the defect's structures in HSE06, on the same lattice. The perfect cell's atoms moved by up to 0.04 Å, which gained 0.22 eV, and the defect's structures were given the same moves beforehand. The valence-band top and the gap of 3.12 eV are HSE06's by our DFT code for the crystal's own cell, whose atoms were relaxed likewise, but on a k-mesh and with its symmetry kept. That widened the gap by 0.06 eV.", "At each structure's end our DFT code searched for a lower electronic state, with the net spin free. The atoms were held in that search, so it can miss a state that is lower only once they have moved. For the states that count it found none more than 0.03 eV lower.", "With r²SCAN, VASP also relaxed the states that are stable or nearly so in a larger supercell, of 115 atoms whose images lie 12.2 Å apart, and corrected them likewise. That changed their energies by −0.04 eV at +1, −0.03 eV at 0, 0.00 eV at −1 and −0.04 eV at −2. HSE06 wasn't run in that cell, and its energies at those charges are given the same changes. Any other charge takes the change of the nearest one that was repeated without a trapped carrier. Where its own hole is spread and not trapped, that state takes the change of the one without it.", "Its levels in HSE06 aren't settled, since the study in r²SCAN, with self-interaction taken out, traps a hole on it, and the hybrid binds it less than that study does, and by under 0.6 eV if at all, starting from a structure from that study.", "Counting from the valence-band top, the study from r²SCAN's energies, in HSE06's gap of 3.06 eV on r²SCAN's structure, has (+1/0) at 0.36 eV; (0/−2) at 2.25 eV. That study's energy at a charge of +1 isn't plain r²SCAN's, whose self-interaction tends to spread a carrier. The trapped hole's energy is taken from its orbital, as calculated in the same structure without that carrier.", "These further numbers aren't settled. By HSE06's own states, at +2, +1, 0, −1 and −2, (+1/0) lies 0.16 eV inside the valence band, (0/−1) lies 0.73 eV below the conduction-band bottom and (−1/−2) lies 0.62 eV below the conduction-band bottom."], "on DD-RSH-CAM": ["Our DFT code then relaxed the perfect cell and six of the defect's structures in DD-RSH-CAM, on the same lattice. The perfect cell's atoms moved by up to 0.05 Å, which gained 0.43 eV, and the defect's structures were given the same moves beforehand. The valence-band top and the gap of 3.86 eV are DD-RSH-CAM's by our DFT code for the crystal's own cell, whose atoms were relaxed likewise, but on a k-mesh and with its symmetry kept. That widened the gap by 0.10 eV. DD-RSH-CAM's share of exact exchange falls from 100% at short range to 17% at long range, which is the inverse of the crystal's electronic permittivity, and is half way between at 0.3 Å. Where a band edge is made of d levels whose shell isn't full, DD-RSH-CAM's gap can be far too wide: by 1 to 3 eV in the monoxides from MnO to NiO (Liu et al., 2020, J. Phys.: Condens. Matter 32, 015502). In our tests it is 0.7 eV too wide in TiO₂, whose shell is empty, and in LiCoO₂, whose cobalt has no moment, it is 6.5 eV where HSE06 gives 4.2.", "At each structure's end our DFT code searched for a lower electronic state, with the net spin free. The atoms were held in that search, so it can miss a state that is lower only once they have moved. For the states that count it found none more than 0.03 eV lower.", "With r²SCAN, VASP also relaxed the states that are stable or nearly so in a larger supercell, of 115 atoms whose images lie 12.2 Å apart, and corrected them likewise. That changed their energies by −0.04 eV at +1, −0.03 eV at 0, 0.00 eV at −1 and −0.04 eV at −2. DD-RSH-CAM wasn't run in that cell, and its energies at those charges are given the same changes. Any other charge takes the change of the nearest one that was repeated without a trapped carrier. Where its own hole is spread and not trapped, that state takes the change of the one without it.", "Its levels in DD-RSH-CAM aren't settled, since the study in r²SCAN, with self-interaction taken out, traps a hole on it, and the hybrid binds it less than that study does, and by under 0.6 eV if at all, starting from a structure from that study.", "Counting from the valence-band top, the study from r²SCAN's energies, in HSE06's gap of 3.1 eV, has (+1/0) at 0.36 eV; (0/−2) at 2.25 eV. That puts (+1/0) 2.69 eV and (0/−2) 0.81 eV below HSE06's conduction-band bottom. That study's energy at a charge of +1 isn't plain r²SCAN's, whose self-interaction tends to spread a carrier. The trapped hole's energy is taken from its orbital, as calculated in the same structure without that carrier.", "These further numbers aren't settled. By DD-RSH-CAM's own states, at +2, +1, 0, −1 and −2, (+1/0) lies 0.01 eV above the valence-band top, (0/−1) lies 1.31 eV below the conduction-band bottom and (−1/−2) lies 0.88 eV below the conduction-band bottom."]}, "run_times": ["HSE06 single point, with a search for lower states, in our DFT code (60 atoms): 396 s on 8 vCPUs (AMD EPYC).", "HSE06 relaxation, with a search for lower states, in our DFT code, 7 runs (60 atoms): 192 to 1,543 s each on 8 vCPUs (AMD EPYC, Intel Xeon).", "HSE06 band edges of the host in our DFT code (5 atoms): 8 s on 16 vCPUs (AMD EPYC).", "HSE06 relaxation of the host's own cell in our DFT code (5 atoms): 46 s on 8 vCPUs (Intel Xeon).", "HSE06 band edges of the host in our DFT code (5 atoms): 23 s on 8 vCPUs (Intel Xeon).", "DD-RSH-CAM single point, with a search for lower states, in our DFT code (60 atoms): 433 s on 8 vCPUs (AMD EPYC).", "DD-RSH-CAM relaxation, with a search for lower states, in our DFT code, 7 runs (60 atoms): 430 to 2,205 s each on 8 vCPUs (AMD EPYC, Intel Xeon).", "DD-RSH-CAM band edges of the host in our DFT code (5 atoms): 13 s on 16 vCPUs (AMD EPYC).", "DD-RSH-CAM relaxation of the host's own cell in our DFT code (5 atoms): 74 s on 8 vCPUs (Intel Xeon).", "DD-RSH-CAM band edges of the host in our DFT code (5 atoms): 29 s on 8 vCPUs (AMD EPYC).", "r²SCAN single point, with a search for lower states, in our DFT code, 4 runs (60 atoms): 49 to 73 s each on 8 vCPUs (AMD EPYC, Intel Xeon).", "r²SCAN single point of a reference in our DFT code, 2 runs (1 atoms): 3 to 4 s each on 8 vCPUs (AMD EPYC)."]}